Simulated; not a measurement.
{"formula": "Y4GeSb2Te", "space_group": "P2/m", "property": "optical response and colour of a metal", "method": {"name": "r²SCAN+rVV10", "program": "dft", "known_error": "In our tests on 21 metals, its reflectance near 633 nm missed the measured one by 4 percentage points in the median, but by 19 to 28 in copper, TiN and AuAl₂, and in an earlier test by 38 in VN."}, "notes": ["The spectrum is that of independent particles, without local fields or spin–orbit coupling. The free electrons' damping isn't calculated, but taken as 0.1 eV. The transitions between bands are smeared by 0.1 eV, and their lifetimes, which would smooth peaks and dips, are left out.", "A reflectance is a flat surface's at normal incidence, and the colour is that of its mirror reflection in daylight. They and ε are means over polarisations. The film is free-standing and has that mean ε, and the sunlight is AM1.5G. The sphere is far smaller than the wavelength, and a value for a range is a mean over photon energy. The dip is the lowest clear local minimum from 390 to 750 nm, and its place is only rough.", "The lowest plasmon is taken as the first energy at which ε₁ rises through zero with an ε₂ under 2, or under 5 if that zero is sharp. The strongest peak of energy loss can lie far higher. Over 8 eV ε₁ often grazes zero, so the plasmon can be many eV wide, and another zero could have counted. Its energy hasn't been tested against measurement."], "values": {"unscreened_plasma_energy_of_free_electrons_eV": 2.02, "least_unscreened_plasma_energy_over_polarisations_eV": 1.9, "polarisation_of_plasmon_and_onset": "in the direction in which the crystal conducts best", "lowest_plasmon_eV": 15.25, "interband_onset_eV": null, "reflectance_percent": {"450 nm": 34, "550 nm": 38, "633 nm": 40, "650 nm": 40}, "permittivity_at_633_nm": {"ε1": 7.5, "ε2": 12}, "dip_in_reflectance": {"wavelength_nm": 430, "reflectance_percent": 34}, "interband_ε2": {"0.5 eV": 20, "0.75 eV": 10, "1 eV": 13, "1.25 eV": 12, "1.5 eV": 11, "2 eV": 12, "3 eV": 9.0, "5 eV": 9.7}, "colour_CIELAB": {"L*": 68, "a*": 0, "b*": 5, "C*": 5}, "sunlight_absorbed_by_an_opaque_piece_percent": 61, "daylight_through_a_10_nm_film_percent": 37, "width_of_hyperbolic_range_eV": 0.0, "absorption_of_a_small_sphere_in_water_um2_per_um3": {"400 to 700 nm": 14, "700 to 1350 nm": 5.9}, "mean_interband_ε2_from_800_to_2500_nm": 12}, "structure": {"cell": {"a": 7.457, "b": 4.31, "c": 7.486, "beta": 109.26}, "sites": [["Y", "2m", 0.2476, 0, 0.7653], ["Y", "2n", 0.2389, 0.5, 0.2345], ["Ge", "1a", 0, 0, 0], ["Sb", "1e", 0.5, 0.5, 0], ["Sb", "1g", 0.5, 0, 0.5], ["Te", "1f", 0, 0.5, 0.5]], "relaxed_in": "r²SCAN+rVV10", "starting_structure": "a calculated one from the Alexandria database"}, "ground_state": {"method": "r²SCAN+rVV10", "program": "dft", "energy_above_hull_meV_per_atom": 33, "magnetic_order": "none"}, "notes_on_the_results": {"notes": ["The free electrons' plasma energy is 2.02 eV (2.2 at 34° from a, 1.9 at 54° from c and 1.9 along b). The plasmon is given for light polarised in the direction in which the crystal conducts best. That polarisation's ε₁ first rises through zero at 0.51 eV, but with an ε₂ of 9.7 that is too damped to count as a plasmon. The lowest zero that is sharp, or has little loss, is the plasmon at 15.25 eV.", "For light polarised in the direction in which the crystal conducts best, the ε₂ of the transitions between bands is already over 1 at 0.3 eV, the lowest energy that is looked at, so no onset is given. A clear window, in which it stays under 1 just above the plasmon, is looked for only where the plasmon lies under 5 eV.", "The absorption of a small sphere of it in water has no strong, clear peak between 0.5 and 5 eV, but rises to 50 μm² per μm³ by 5 eV. The sphere's plasmon needs ε₁ near −3.5 and a small ε₂.", "From 6.35 eV to 6.59 eV, ε₁ is negative for one polarisation and positive for another, and that is the widest of several such stretches. But to count as hyperbolic it has to be larger in size than ε₂ in both, and no such range is 0.05 eV wide. Within that stretch it comes nearest at 6.48 eV, where ε is −0.83 + 6.5i nearly perpendicular to the bc plane and 0.30 + 6.3i at 7° from c."]}, "run_times": {"this_property": ["r²SCAN+rVV10 single point with independent-particle optics (8 atoms, 250 k-points, 136 bands, k·p interpolation between the k-points): 40 s on 16 vCPUs (AMD EPYC)."]}}